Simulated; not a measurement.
{"formula": "HfTiRhIr", "space_group": "F-43m", "property": "relaxed structure and formation energy", "method": {"name": "r²SCAN", "program": "dft", "known_error": "On alloys and other crystals with few anions or none in our tests, it missed measured formation enthalpies by 0.05 eV per atom and volumes by 1.5% on average. Its competing phases and elements may have used any of our builds. Put on one zero, their energies agreed within 0.13 meV per atom in nine of ten, but about one magnetic run in fifty ended in another state."}, "notes": ["A learned potential took the relaxation's first steps, and DFT finished it. No distortion of lower symmetry was looked for, except any that an order of spins or orbitals brings, so the crystal may be unstable against one.", "The values with spin–orbit coupling rest on a further run, with no atom moved. All the others leave it out.", "The hull is built from a list of measured and predicted phases of these elements, in the same method. Most of those were relaxed by a learned potential and then loosely by DFT, which in a few left the potential's cell as it was.", "In our tests the cohesive energies of 22 transition metals missed by 0.4 eV per atom on average, and a compound carries its elements' errors in proportion.", "The states at the Fermi level are averaged over about 0.1 eV.", "The formation energy is relative to hcp Hf, ω-Ti (lower in r²SCAN than its usual form), fcc Rh and fcc Ir.", "Our list of phases has no other structure of this formula, so none was compared."], "caution": "Some of these results are doubtful; see the notes after them.", "structure": {"cell": {"a": 6.366}, "sites": [["Hf", "4a", 0, 0, 0], ["Ti", "4b", 0.5, 0.5, 0.5], ["Rh", "4c", 0.25, 0.25, 0.25], ["Ir", "4d", 0.75, 0.75, 0.75]], "relaxed_in": "r²SCAN", "before_relaxation": {"source": "a calculated one from the Alexandria database", "space_group": "F-43m", "cell": {"a": 6.399}, "sites": [["Hf", "4a", 0, 0, 0], ["Ti", "4b", 0.5, 0.5, 0.5], ["Rh", "4c", 0.25, 0.25, 0.25], ["Ir", "4d", 0.75, 0.75, 0.75]]}}, "values": {"formation_energy_eV_per_atom": -0.868, "energy_above_hull_meV_per_atom": 94, "cohesive_energy_eV_per_atom": 6.77, "band_gap_eV": 0.0, "states_at_fermi_level_per_eV_per_atom": 1.06, "unenhanced_sommerfeld_coefficient_mJ_per_K2_per_mol_of_atoms": 2.49, "density_g_per_cm3": 13.42, "volume_Å3_per_atom": 16.13, "magnetic_order": "none", "formation_energy_with_spin_orbit_eV_per_atom": -0.871, "band_gap_with_spin_orbit_eV": 0.0, "states_at_fermi_level_with_spin_orbit_per_eV_per_atom": 1.05, "dimensions_of_bonding": 3, "is_polar": false, "nearest_neighbours_Å": {"Hf–Ir": 2.76, "Ti–Rh": 2.76}, "neighbours": {"Hf": "4 Ir at 2.76 Å, 4 Rh at 2.76 Å and 6 Ti at 3.18 Å", "Ti": "4 Rh at 2.76 Å, 4 Ir at 2.76 Å and 6 Hf at 3.18 Å", "Rh": "4 Ti at 2.76 Å, 4 Hf at 2.76 Å and 6 Ir at 3.18 Å", "Ir": "4 Hf at 2.76 Å, 4 Ti at 2.76 Å and 6 Rh at 3.18 Å"}, "lowest_mixture_of_other_formulas": [{"formula": "Hf2RhIr", "space_group": "Cmcm", "share_of_atoms": 0.5, "formation_energy_eV_per_atom": -1.027, "structure_is_from": "OQMD"}, {"formula": "Ti2RhIr", "space_group": "Cmcm", "share_of_atoms": 0.5, "formation_energy_eV_per_atom": -0.895, "structure_is_by_analogy": true}], "energy_above_that_mixture_meV_per_atom": 94}, "notes_on_the_results": {"notes": ["In a separate calculation of its elastic constants at 0 K, a strain lowered the structure's energy, so it came out mechanically unstable. These values are for it undistorted.", "Weak moments appear on a coarse mesh of k-points, but not on the finest."]}, "run_times": {"relaxation_and_ground_state": ["The learned potential PET-MAD, first guess at the structure, which DFT may not use (4 atoms): 10 s on 4 vCPUs (AMD EPYC).", "r²SCAN single point, 13 runs: from 6 s (4 atoms, 8×8×8 k-mesh, light settings) to 63 s (8 atoms, 256 k-points, spin-polarised, light settings) on 4 vCPUs (AMD EPYC), summing to 3.0 min.", "r²SCAN single point, 2 runs (8 atoms, 1,728 k-points, spin-polarised): 53 to 64 s each on 16 vCPUs (AMD EPYC).", "r²SCAN relaxation, 4 runs (4 atoms): from 15 s (8×8×8 k-mesh, spin-polarised, 5 steps) to 19 s (15×15×15 k-mesh, 4 steps) on 4 vCPUs (AMD EPYC), summing to 66 s.", "r²SCAN relaxation, 4 runs (4 atoms, spin-polarised): from 13 s (3,456 k-points, 2 steps) to 20 s (15×15×15 k-mesh, 4 steps) on 16 vCPUs (AMD EPYC), summing to 64 s.", "r²SCAN single point with band energies (4 atoms, 9×9×9 k-mesh, bands at 132 k-points): 10 s on 4 vCPUs (AMD EPYC).", "r²SCAN single point with density of states (4 atoms, 13×13×13 k-mesh): 11 s on 4 vCPUs (AMD EPYC).", "r²SCAN+SOC single point with density of states (4 atoms, 13×13×13 k-mesh): 13 s on 16 vCPUs (AMD EPYC).", "Together these used 70 vCPU-minutes."]}}